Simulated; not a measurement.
{"formula": "CaCoGe3", "space_group": "I4mm", "property": "optical response and colour of a metal", "method": {"name": "r²SCAN", "program": "dft", "known_error": "In our tests on 21 metals, its reflectance near 633 nm missed the measured one by 4 percentage points in the median, but by 19 to 28 in copper, TiN and AuAl₂, and in an earlier test by 38 in VN."}, "notes": ["The spectrum is that of independent particles, without local fields or spin–orbit coupling. The free electrons' damping isn't calculated, but taken as 0.1 eV. The transitions between bands are smeared by 0.1 eV, and their lifetimes, which would smooth peaks and dips, are left out.", "A reflectance is a flat surface's at normal incidence, and the colour is that of its mirror reflection in daylight. They and ε are means over polarisations. The film is free-standing and has that mean ε, and the sunlight is AM1.5G. The sphere is far smaller than the wavelength, and a value for a range is a mean over photon energy. The dip is the lowest clear local minimum from 390 to 750 nm, and its place is only rough.", "The lowest plasmon is taken as the first energy at which ε₁ rises through zero with an ε₂ under 2, or under 5 if that zero is sharp. The strongest peak of energy loss can lie far higher. Over 8 eV ε₁ often grazes zero, so the plasmon can be many eV wide, and another zero could have counted. Its energy hasn't been tested against measurement.", "The remaining notes are on the crystal's structure and ground state.", "r²SCAN puts the magnetic metals Cr, Fe and Co too low in energy beside many of their compounds, so one that has been made can seem unstable, most of all where that element is among its competing phases."], "values": {"unscreened_plasma_energy_of_free_electrons_eV": 3.86, "least_unscreened_plasma_energy_over_polarisations_eV": 3.42, "polarisation_of_plasmon_and_onset": "along c", "lowest_plasmon_eV": 16.1, "interband_onset_eV": null, "reflectance_percent": {"450 nm": 56, "550 nm": 53, "633 nm": 55, "650 nm": 55}, "permittivity_at_633_nm": {"ε1": 0.37, "ε2": 21}, "dip_in_reflectance": {"wavelength_nm": 550, "reflectance_percent": 53}, "interband_ε2": {"0.5 eV": 53, "0.75 eV": 33, "1 eV": 47, "1.25 eV": 53, "1.5 eV": 23, "2 eV": 21, "3 eV": 13, "5 eV": 8.9}, "colour_CIELAB": {"L*": 78, "a*": 0, "b*": -1, "C*": 1}, "sunlight_absorbed_by_an_opaque_piece_percent": 40, "daylight_through_a_10_nm_film_percent": 21, "width_of_hyperbolic_range_eV": 0.0, "absorption_of_a_small_sphere_in_water_um2_per_um3": {"400 to 700 nm": 15, "700 to 1350 nm": 4.5}, "mean_interband_ε2_from_800_to_2500_nm": 41}, "structure": {"cell": {"a": 4.266, "c": 9.791}, "sites": [["Ca", "2a", 0, 0, 0], ["Co", "2a", 0, 0, 0.3434], ["Ge", "2a", 0, 0, 0.5722], ["Ge", "4b", 0, 0.5, 0.2483]], "relaxed_in": "r²SCAN", "starting_structure": "a calculated one from the Alexandria database"}, "ground_state": {"method": "r²SCAN", "program": "dft", "energy_above_hull_meV_per_atom": 31, "magnetic_order": "none"}, "notes_on_the_results": {"notes": ["The free electrons' plasma energy is 3.86 eV (3.4 across c and 4.6 along c). The plasmon is given for light polarised along c, where the crystal conducts best. That polarisation's ε₁ first rises through zero at 1.40 eV, but with an ε₂ of 17 that is too damped to count as a plasmon. The lowest zero that is sharp, or has little loss, is the plasmon at 16.10 eV.", "Up to 8 eV, the mean ε₂ of the transitions between bands has local peaks of 60 at 0.4 eV, 62 at 1.2 eV and 16 at 4.5 eV. For light polarised along c, the ε₂ of the transitions between bands is already over 1 at 0.3 eV, the lowest energy that is looked at, so no onset is given. A clear window, in which it stays under 1 just above the plasmon, is looked for only where the plasmon lies under 5 eV.", "At 633 nm, by axis, ε is −2.2 + 18i across c and 5.4 + 26i along c.", "Between 0.5 and 5 eV, a small sphere of it in water absorbs with its most prominent peak at 4.16 eV, where its cross-section for each volume is 39 μm² per μm³ and ε is −0.68 + 11i for the polarisation that absorbs most. By 5 eV that cross-section has risen further, to 59. The sphere's plasmon needs ε₁ near −3.5 and a small ε₂.", "From 1.41 eV to 2.17 eV, ε₁ is negative for one polarisation and positive for another, and that is the widest of several such stretches. But to count as hyperbolic it has to be larger in size than ε₂ in both, and no such range is 0.05 eV wide. Within that stretch it comes nearest at 1.63 eV, where ε is −9.1 + 21i across c and 8.2 + 20i along c."]}, "run_times": {"this_property": ["r²SCAN single point with independent-particle optics (5 atoms, 600 k-points, 73 bands, k·p interpolation between the k-points): 51 s on 4 vCPUs (AMD EPYC)."]}}